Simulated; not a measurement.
{"formula": "CrO3", "space_group": "Ama2", "property": "point defect", "of": {"defect": "Mo on Cr's site"}, "method": {"name": "r²SCAN+rVV10 supercell at one k-point, searched from several starting structures in PBEsol, corrected for its size, and set against HSE06's band edges", "program": "VASP 6.6.1, with our DFT code for the band edges and the permittivity, and pydefect 0.10.1 for the correction"}, "notes": ["Charges from +4 to −2 were calculated, in a supercell of 64 atoms whose images lie 10.0 Å apart. There, at one mean-value k-point, away from Γ, VASP relaxed 23 defect structures with PBEsol, and then, with r²SCAN+rVV10, the best at each charge that the defect held. A relaxation stops, often at its first step in the second functional, once it is predicted to gain under 4 meV more in the first or 8 meV in the second, and that gain is counted. One that runs out of steps may have up to 50 meV left. The size correction (after Kumagai and Oba) uses a static permittivity of 3.9 to 11.0 by axis.", "An electron that might trap itself beside it wasn't sought. Only the nearest neighbours are listed, so longer bonds may be left out.", "The remaining notes are on the crystal's structure and ground state.", "The gap in r²SCAN+rVV10 is typically 20 to 30% too narrow, by our tests."], "caution": "Some of these results are doubtful; see the notes after them.", "structure": {"cell": {"a": 5.684, "b": 8.253, "c": 4.683}, "sites": [["Cr", "4b", 0.25, 0.1033, 0], ["O", "4a", 0, 0, 0.1158], ["O", "4b", 0.25, 0.1192, 0.6679], ["O", "4b", 0.25, 0.2778, 0.1313]], "relaxed_in": "r²SCAN+rVV10", "starting_structure": "a calculated one from the Materials Project"}, "values": {"stable_charges": null, "transition_levels": null, "formation_energy_with_fermi_level_at_valence_band_top_eV": null, "formation_energy_with_fermi_level_in_mid_gap_eV": null}, "ground_state": {"method": "r²SCAN+rVV10", "program": "our DFT code", "energy_above_hull_meV_per_atom": 43, "magnetic_order": "none"}, "notes_on_the_results": {"notes": ["The band edges are HSE06's, by our DFT code, 3.4 eV apart. Aligned by the mean electrostatic potential, HSE06's valence-band top lies 0.73 eV below r²SCAN+rVV10's, and its conduction-band bottom 0.46 eV above r²SCAN+rVV10's, whose gap is 2.22 eV with the supercell's settings. Unless it is said below, a deep level stays put while those edges move, so its depth changes by that edge's shift.", "The defect's levels aren't settled, since at a charge of +4 the whole cell rearranged. Started from the same rearrangement, the perfect supercell gains nothing that matters in PBEsol, so the rearrangement is the defect's own, and reaches too far for this cell.", "The study goes on without counting those runs of the defect, so none of the numbers below is settled. As the Fermi level rises through the gap, the defect's charge goes from +3 to 0. (+3/0) lies 0.63 eV above the valence-band top and 2.78 eV below the conduction-band bottom. It takes more than one electron at once (negative U), and there the charge +2 lies 0.07 eV higher and +1 lies 0.14 eV higher with its hole self-trapped (and its self-interaction taken out).", "At a charge of 0, it has 4 O at 1.69 to 1.88 Å, where Cr had 4 O at 1.56 to 1.74 Å. At a charge of +3, with one unpaired electron and 88% of the atoms' spin on two O, it has 6 O at 1.76 to 2.11 Å, where Cr had 4 O at 1.56 to 1.74 Å, and lies 1.4 Å off the site, and one O atom has moved 1.2 Å towards the defect's site, and two O have formed a bond of 1.31 Å.", "Formation energy, not settled: 0.40 eV with the Fermi level in mid-gap (−1.50 eV at the valence-band top and 0.40 eV at the conduction-band bottom), with chemical potentials, counted from the elements at 0 K, of −8.37 eV for Mo and −6.74 eV for Cr, in equilibrium with solid Cr₅O₁₂ from the Materials Project and solid MoO₃ from the Materials Project. By these energies the crystal can't form from O₂ at 1000 K and 1 bar (−1.10 eV for O), so, of the growths that its competing phases allow, the one that needs the least of that gas is taken, whether or not it is the best. Where the energy is below zero, the defect would form until it had moved the Fermi level. These energies put the crystal 28 meV per atom above its competing phases of other formulas, which is within the functional's error, so it is taken as level with them, which narrows the chemical potentials' range or fixes them.", "At a charge of +3 the defect can capture an electron from the conduction-band bottom, which frees 2.71 eV. Its luminescence isn't settled, since its levels aren't, so these numbers are only for information. The atoms then move, by 7.0 amu^½ Å in mass-weighted distance, and give 0.59 eV to phonons, so the emission peaks at 2.11 eV. Of that relaxation, 0.11 eV is the correction for the cell's size, mostly for the ions' polarisation beyond it. The motion and its forces are only those within the cell. By the forces that set off that motion, the phonons' mean energy is 61 meV, and so the Huang–Rhys factor is 9.7. That makes the band 0.45 eV wide at half its height in the cold, and 0.49 eV at 300 K. The two states' parabolas cross 1.9 eV up, which is the classical barrier to capture without light. Any error in HSE06's gap passes into these energies. This capture is at the level (+3/+2), 0.71 eV above the valence-band top and 2.71 eV below the conduction-band bottom. That isn't among the levels above, since the state at a charge of +2 misses being stable by 0.07 eV where it comes nearest. In that state, it has 5 O at 1.77 to 1.91 Å, where Cr had 4 O at 1.56 to 1.74 Å, and lies 0.9 Å off the site, and one O atom has moved 1.1 Å off its site, and two O have formed a bond of 1.44 Å.", "At a charge of +4 at least one starting structure didn't settle, or rearranged the whole cell, and is left out. Where Mo has a partly filled d or f shell, its levels are less sure, since r²SCAN misplaces such a shell.", "These further numbers aren't settled. A state at a charge of +4 isn't counted, since the whole cell rearranged. If it is counted, then by r²SCAN+rVV10's own states, at +4, +3, +2, +1 and 0, without the trapped one, the uncounted state at a charge of +4 misses being stable by 0.21 eV."], "on_the_method": {"known_error": "This sort of defect wasn't checked systematically, but donors' levels deeper than 0.1 eV were 0.4 eV from measured ones on average, and anion vacancies' 0.6 eV; formation energies were 0.5 eV off for Schottky and Frenkel pairs, nearly all in halides, and a like calculation of neutral oxygen vacancies was 0.8 eV off."}}, "run_times": {"this_property": ["Our DFT code, r²SCAN single point, 2 runs (8 atoms): 6 s (90 k-points) and 12 s (384 k-points) on 4 vCPUs (AMD EPYC).", "Our DFT code, r²SCAN single point with band energies, 3 runs (8 atoms, 90 k-points): from 8 s (bands at 34 k-points) to 14 s (bands at 103 k-points) on 4 vCPUs (AMD EPYC), summing to 33 s.", "Our DFT code, HSE06 single point with band energies (8 atoms, 90 k-points, bands at 2 k-points): 33 s on 16 vCPUs (AMD EPYC).", "Our DFT code, r²SCAN single point with band energies (8 atoms, 180 k-points, bands at 4 k-points): 7 s on 4 vCPUs (AMD EPYC).", "Our DFT code, r²SCAN DFPT Γ-point phonons, permittivity and Born charges with their ground state (8 atoms, 144 k-points, further k-points of its own for the field's response): 13 s on 16 vCPUs (AMD EPYC).", "pydefect, finite-size charge corrections, 33 runs: 2 to 4 s each on 4 vCPUs (AMD EPYC), summing to 82 s.", "Its runs, timed or not, include those on the perfect crystal, and any on an element, but not those behind its hull of competing phases."]}}